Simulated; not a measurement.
{"formula": "MgZn7O8", "space_group": "Cm", "property": "point defect", "of": {"defect": "O vacancy", "site": ["O", "2a", 0.2754, 0, 0.6672]}, "method": {"name": "HSE06 supercell at one k-point, with the atoms held where r²SCAN left them after a search in PBEsol, and corrected for its size", "program": "VASP 6.6.1, with our DFT code for the band gap and the permittivities, and pydefect 0.10.1 for the correction", "known_error": "Seven anion vacancies' levels were 0.5 eV from measured ones on average."}, "notes": ["The remaining notes are on the crystal's structure and ground state.", "The gap of an oxide of Zn, Cd, In or tetravalent Sn in r²SCAN is often half the real one."], "caution": "Some of these results are doubtful; see the notes after them.", "values": {"host_band_gap_eV": 2.82, "stable_charges": [2, 0], "further_charges_may_be_stable": true, "transition_levels": [{"charges": "+2/0", "above_valence_band_eV": 1.67, "below_conduction_band_eV": 1.14}]}, "structure": {"cell": {"a": 10.398, "b": 6.478, "c": 7.649, "beta": 132.82}, "sites": [["Mg", "2a", 0, 0, 0], ["Zn", "2a", 0.0854, 0, 0.6678], ["Zn", "2a", 0.5023, 0, 0.0019], ["Zn", "2a", 0.5832, 0, 0.6656], ["Zn", "4b", 0.2499, 0.2514, 0.4994], ["Zn", "4b", 0.3349, 0.2482, 0.167], ["O", "2a", 0.1894, 0, 0.9999], ["O", "2a", 0.2754, 0, 0.6672], ["O", "2a", 0.6926, 0, 0.0006], ["O", "2a", 0.775, 0, 0.6682], ["O", "4b", 0.0245, 0.2493, 0.166], ["O", "4b", 0.441, 0.2505, 0.5001]], "relaxed_in": "r²SCAN", "starting_structure": "an ordered model of a disordered alloy, made by putting other elements into a structure from the Materials Project or the Crystallography Open Database and relaxing it with the learned potential PET-OMat"}, "ground_state": {"method": "r²SCAN", "program": "our DFT code", "energy_above_hull_meV_per_atom": 12, "magnetic_order": "none"}, "notes_on_the_results": {"notes": ["Charges from +2 to 0 were calculated, in a supercell of 64 atoms whose images lie 10.0 Å apart. There, at one mean-value k-point, away from Γ, VASP relaxed nine defect structures with PBEsol, and then, with r²SCAN, the best at each charge that the defect held. A relaxation stops, often at its first step in the second functional, once it is predicted to gain under 4 meV more in the first or 8 meV in the second, and that gain is counted. One that runs out of steps may have up to 50 meV left. The size correction (after Kumagai and Oba) uses a static permittivity of 8.2 to 9.1 by axis. Of three sites it is on the one that is lowest at a charge of +2, by 0.32 and 0.53 eV in PBEsol. Its other charges were started only there, and on another site its levels may differ. Of the six sites that O has, only three were calculated.", "VASP then ran HSE06 on three of the defect's structures and on the perfect cell, with the atoms held. Those are the states that were stable in r²SCAN or might become so, and the hybrid hasn't tested any other charge. The valence-band top is the perfect cell's highest level, moved by r²SCAN's step from its k-point to the true top, and the gap of 2.8 eV is HSE06's by our DFT code.", "As the Fermi level rises through the gap, the defect's charge goes from +2 to 0. (+2/0) lies 1.67 eV above the valence-band top and 1.14 eV below the conduction-band bottom. It takes more than one electron at once (negative U), and there the charge +1 lies 0.24 eV higher. No negative state was found to be stable in the gap.", "Counting from the valence-band top, the study from r²SCAN's energies, in the same gap, has (+2/0) at 1.65 eV.", "At a charge of +2, its 4 nearest Zn (at first 1.98 Å away) move about 0.45 Å outwards. At a charge of 0, its 4 nearest Zn (at first 1.98 Å away) move about 0.25 Å inwards.", "No run was made at a negative charge, since the search stops where PBEsol shows no level of the defect's own for more electrons, so such a state isn't ruled out.", "HSE06 often makes so wide a gap too narrow, by a few tenths of an eV or, in the widest, by over 2 eV, so levels may lie further from one edge or both than is given, and one just inside the true gap may be missed."]}, "run_times": {"this_property": ["Our DFT code, r²SCAN single point (16 atoms, 45 k-points): 9 s on 4 vCPUs (AMD EPYC 9R45).", "Our DFT code, HSE06 single point (16 atoms, 45 k-points): 49 s on 16 vCPUs (Intel Xeon 6975P-C).", "Our DFT code, r²SCAN single point with band energies (16 atoms, 100 k-points, bands at 4 k-points): 26 s on 4 vCPUs (Intel Xeon 6975P-C).", "Our DFT code, r²SCAN DFPT Γ-point phonons, permittivity and Born charges with their ground state (16 atoms, 96 k-points, 336-point k-mesh for the density and further k-points of its own for the field's response): 19 min on 4 vCPUs (Intel Xeon Platinum 8488C).", "pydefect, finite-size charge corrections, 10 runs: 2 to 3 s each on 4 vCPUs, summing to 26 s.", "Its runs, timed or not, include those on the perfect crystal, and the semilocal search for the defect's structures."]}}